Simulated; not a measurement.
{"formula": "Ge3Sb2O9", "space_group": "P6_3/m", "property": "Seebeck coefficient against doping and temperature", "of": {"carriers": "holes"}, "method": {"name": "Boltzmann equation at a constant relaxation time, on r²SCAN's bands with spin–orbit coupling and without rVV10", "program": "The DFT code and BoltzTraP2 26.3.1", "known_error": "In our only tests with gaps over 1 eV in r²SCAN, on three oxides and TiCoSb, whose gaps reach 2.2 eV, it fell short of all 14 measured coefficients, typically by a third. Our checks add no k-points between the lines that a note describes, so a value can occasionally be off by several times what they show, above all where many bands cross near an edge, as in a supercell."}, "notes": ["Each mass is that of one parabolic band with as many holes and the same conductivity or Seebeck coefficient.", "The values without an axis are for grains of all orientations side by side.", "While one sign of carrier conducts, the coefficient depends on how the relaxation time changes with energy, and not on its length. The second set of values has scattering in proportion to the density of states, which in doped crystals missed measurements by more, nearly always falling short, and sometimes had the wrong sign.", "The highest power factor is sought among the dopings of 10¹⁷ to 10²¹ per cm³ that give the coefficient the carriers' own sign, and leave the Fermi level within 0.5 eV of the gap.", "Doping only moves the Fermi level in the static crystal's bands, which is crude at 10²¹ per cm³. Phonon drag and polarons are left out, and whether the crystal can be so doped or so heated isn't calculated.", "The remaining notes are on the crystal's structure and ground state.", "The gap in r²SCAN+rVV10 is typically 20 to 30% too narrow, by our tests."], "values": {"net_doping_per_cm3": [1e+18, 1e+19, 1e+20, 1e+21], "seebeck_coefficient_microvolt_per_K": {"300 K": [555, 358, 173, 51], "600 K": [647, 449, 256, 92], "900 K": [696, 498, 302, 119]}, "seebeck_coefficient_with_scattering_by_density_of_states_microvolt_per_K": {"300 K": [506, 310, 130, null], "600 K": [593, 395, 203, 49], "900 K": [643, 445, 250, 78]}, "seebeck_coefficient_by_axis_microvolt_per_K": {"a": {"300 K": [554, 356, 171, 44], "600 K": [640, 442, 248, 78], "900 K": [684, 486, 289, 103]}, "c": {"300 K": [557, 360, 175, null], "600 K": [654, 456, 263, 104], "900 K": [707, 509, 313, 132]}}, "conductivity_over_relaxation_time_1e18_per_ohm_m_s": {"300 K": [0.017, 0.17, 1.7, 15], "600 K": [0.016, 0.16, 1.6, 14], "900 K": [0.015, 0.14, 1.4, 12]}, "conductivity_over_relaxation_time_by_axis_1e18_per_ohm_m_s": {"a": {"300 K": [0.014, 0.14, 1.3, 11], "600 K": [0.012, 0.12, 1.2, 9.5], "900 K": [0.01, 0.1, 1.0, 8.2]}, "c": {"300 K": [0.025, 0.25, 2.5, 23], "600 K": [0.024, 0.24, 2.4, 22], "900 K": [0.023, 0.23, 2.2, 21]}}, "fermi_level_below_the_valence_band_top_eV": {"300 K": [-0.1, -0.04, 0.03, 0.2], "600 K": [-0.26, -0.14, -0.01, 0.19], "900 K": [-0.44, -0.27, -0.08, 0.16]}, "conductivity_mass_in_electron_masses": {"300 K": [1.6, 1.6, 1.6, 1.9], "600 K": [1.7, 1.8, 1.8, 2.1], "900 K": [1.9, 1.9, 2.0, 2.3]}, "seebeck_mass_in_electron_masses": {"300 K": [1.6, 1.6, 1.6, 1.7], "600 K": [1.6, 1.6, 1.6, 1.6], "900 K": [1.6, 1.6, 1.6, 1.5]}, "highest_power_factor_over_relaxation_time_1e10_W_per_m_K2_s": {"300 K": 5.3, "600 K": 14, "900 K": 20}, "doping_at_that_power_factor_per_cm3": {"300 K": 2e+20, "600 K": 4e+20, "900 K": 5e+20}, "seebeck_coefficient_at_that_power_factor_microvolt_per_K": {"300 K": 136, "600 K": 148, "900 K": 168}, "gap_of_these_bands_eV": 3.63}, "structure": {"cell": {"a": 7.061, "c": 9.54}, "sites": [["Ge", "6h", 0.0815, 0.29, 0.25], ["Sb", "4f", "1/3", "2/3", 0.5184], ["O", "6h", 0.2649, 0.1917, 0.25], ["O", "12i", 0.0976, 0.433, 0.0985]], "relaxed_in": "r²SCAN+rVV10", "starting_structure": "a measured one from the Crystallography Open Database"}, "ground_state": {"method": "r²SCAN+rVV10", "program": "dft", "energy_above_hull_meV_per_atom": 54, "magnetic_order": "none"}, "notes_on_the_results": {"notes": ["The bands have a gap of 3.63 eV, against a gap of 3.65 eV without spin–orbit coupling.", "Within 0.3 eV of their top, the valence bands have maxima at Γ (one valley).", "The sums count the calculated bands' states within 1.2 eV of the band edges, with BoltzTraP2's limit on the Fermi function's argument (fd._FD_XMAX) set to 60. For the second set, our script finds the mean squared velocity at each energy in bins of 0.005 meV, on up to eight randomly shifted k-meshes.", "BoltzTraP2 interpolated the bands from 180 k-points that symmetry leaves distinct, and misses further points near the edges by about 1 meV. The crystal's lattice planes lie up to 9.5 Å apart, so each k-point near a band edge was put on a line of 16 across the zone, at right angles to those planes. As a check, the sums were repeated with lines of half as many, and with a Fourier series that is smoother from one line to the next, each time with other random shifts. That changes the given tables of Seebeck coefficients and conductivities by 5% or less, with a coefficient's size taken as at least 86 μV/K and at most 500. Any that it changes by over 5%, or doesn't give, is null, as is an axis's coefficient wherever its conductivity is. So is any mass or power factor that rests on one, or itself changes by over 10%, or whose best doping isn't settled."]}, "run_times": {"this_property": ["r²SCAN single point (28 atoms, 48 k-points): 13 s on 4 vCPUs (AMD EPYC).", "r²SCAN single point (28 atoms, 108 k-points): 10 s on 16 vCPUs (AMD EPYC).", "r²SCAN single point with band energies, 3 runs (28 atoms, 48 k-points): from 8 s (bands at 14 k-points) to 14 s (bands at 39 k-points) on 16 vCPUs (AMD EPYC), summing to 31 s.", "r²SCAN+SOC single point with band energies, 2 runs (28 atoms, 48 k-points): 32 s (bands at 18 k-points) and 82 s (bands at 89 k-points) on 16 vCPUs (AMD EPYC).", "r²SCAN+SOC single point with band energies (28 atoms, 48 k-points, bands at 115 k-points): 3.5 min on 16 vCPUs (Intel Xeon).", "BoltzTraP2, band interpolation and Boltzmann transport, 3 runs (28 atoms, 8 bands): from 8 s to 11 s (both of those: 180 irreducible k-points) on 4 vCPUs (AMD EPYC), summing to 28 s.", "BoltzTraP2, band interpolation and search for valleys (28 atoms, 8 bands, 71 irreducible k-points): 2 s on 4 vCPUs (AMD EPYC).", "Together these used 99 vCPU-minutes."]}}